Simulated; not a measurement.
{"formula": "Fe3Si", "space_group": "Immm", "property": "magnetic ground state among collinear orders", "method": {"name": "r²SCAN", "program": "dft", "known_error": "On metals of V to Ni other than oxides and halides in our tests, it told rightly whether a magnet has a net moment or is an antiferromagnet in 82 of 96, made strong magnets' net moments 14% too large on average, and gave moments to 13 of 22 that have no magnetic order. Its competing phases and elements may have used any of our builds. Put on one zero, their energies agreed within 0.13 meV per atom in nine of ten, but about one magnetic run in fifty ended in another state."}, "notes": ["The moments are spins alone, and a site's is that within a sphere whose radius is about 0.4 of its atom's shortest bond.", "A label such as Fe1 counts that element's sites, in the structure's order.", "Moments that are too large can reverse the polarisation's sign, as they do in iron.", "r²SCAN puts the magnetic metals Cr, Fe and Co too low in energy beside many of their compounds, so one that has been made can seem unstable, most of all where that element is among its competing phases.", "In our tests r²SCAN made most magnetic metals' net moments too large, a few by over half. A weak moment can be several times too large, and even a large one may not be real."], "caution": "Some of these results are doubtful; see the notes after them.", "values": {"magnetic_order": "ferromagnetic", "kind_of_order_is_decided_in_this_method": true, "net_moment_μB_per_formula_unit": 7.27, "magnetisation_T": 1.85, "site_moments_μB": {"Fe1": 2.54, "Fe2": 2.56, "Si": -0.11}, "spin_polarisation_at_fermi_level_percent": -30, "list_of_orders": [{"order": "parallel spins", "energy_meV_per_magnetic_atom": 0}, {"order": "spins opposed in none of the Fe1–Fe2 pairs at 2.44 Å, half of the Fe2–Fe2 pairs at 2.48 Å and all at 3.86 Å", "energy_meV_per_magnetic_atom": 75}, {"order": "spins opposed in none of the Fe1–Fe2 pairs at 2.44 Å, half of the Fe2–Fe2 pairs at 2.48 Å and none at 3.86 Å", "energy_meV_per_magnetic_atom": 90}, {"order": "spins opposed in all of the Fe1–Fe2 pairs at 2.44 Å, none of the Fe2–Fe2 pairs at 2.48 Å and none at 3.86 Å", "energy_meV_per_magnetic_atom": 256}]}, "measured": ["Measured on Fe3Si (Fm-3m): saturation magnetisation 1.24 T.", "Measured on Fe3Si (D0_3, Fm-3m): saturation moment per atom 1.27 μB (6.5 K, bulk, prepared at 800 C).", "Measured on Fe3Si (DO3, Fm-3m): saturation moment per atom 1.2 μB (extrapolated to 0 K).", "Measured on Fe3Si (D0_3, Fm-3m): saturation moment per atom 1.15 μB (polycrystal, 300 K, MPMS magnetometry)."], "structure": {"cell": {"a": 3.056, "b": 3.916, "c": 7.661}, "sites": [["Fe", "2a", 0, 0, 0], ["Fe", "4j", 0.5, 0, 0.2482], ["Si", "2c", 0.5, 0.5, 0]], "relaxed_in": "r²SCAN", "starting_structure": "a calculated one from the Alexandria database"}, "ground_state": {"method": "r²SCAN", "program": "dft", "energy_above_hull_meV_per_atom": 33}, "notes_on_the_results": {"notes": ["By their coarse meshes of k-points, the list's energies can be several meV off.", "The polarisation is averaged over about 0.1 eV, and is negative since it favours the minority spin.", "The crystal lies 33 meV per atom above another structure of this formula, one from our own calculations in space group Pm-3n.", "Another structure of this formula, a measured one (COD 9015475) in space group Fm-3m, lies 18 meV per atom below the crystal.", "This is the lowest state found from 14 collinear starts. The list's distances and energies, per Fe, are from rougher runs with fewer k-points, on the structure relaxed from parallel spins. With the two compared states relaxed and with the full k-points, the best other state lies 70 meV per Fe higher. The list leaves out further states, from +136 up."]}}